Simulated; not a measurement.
{"formula": "SiC", "space_group": "P6_3mc", "property": "self-trapping of a carrier as a small polaron", "of": {"carrier": "hole"}, "method": {"name": "r²SCAN supercell at one k-point, searched from several distortions in PBEsol, with the carrier's self-interaction avoided by taking its energy from an orbital of the distorted, neutral cell and its forces from a run with a twentieth of it", "program": "VASP 6.6.1, with our DFT code for the permittivities", "known_error": "In 34 cases in oxides and halides, of which only three were free holes, it agreed with measurement on whether a carrier traps itself."}, "notes": ["The supercell has 108 atoms, and its images lie 9.2 Å apart. In that cell, at one mean-value k-point, away from Γ, VASP relaxed three starting distortions with PBEsol, in which none bound the hole, and then the likeliest of them with r²SCAN. In r²SCAN, at that k-point, the undistorted cell's highest filled orbital is 84% on C and 16% on Si, counting only what lies within spheres about the atoms.", "A starting distortion around a single atom was calculated for C, and for no other element.", "Only a few of the crystal's bonds and sites were distorted, so a trap elsewhere isn't ruled out.", "The remaining notes are on the crystal's structure and ground state.", "The gap in r²SCAN is typically 20 to 30% too narrow, by our tests."], "caution": "The crystal's structure or ground state is in some doubt; see the notes after the results.", "values": {"trapping_energy_eV": 0.0}, "structure": {"cell": {"a": 3.078, "c": 15.106}, "sites": [["Si", "2a", 0, 0, 0], ["Si", "2b", "1/3", "2/3", 0.1668], ["Si", "2b", "1/3", "2/3", 0.8333], ["C", "2a", 0, 0, 0.3746], ["C", "2b", "1/3", "2/3", 0.0418], ["C", "2b", "1/3", "2/3", 0.7083]], "relaxed_in": "r²SCAN", "starting_structure": "a measured one from the Crystallography Open Database"}, "ground_state": {"method": "r²SCAN", "program": "our DFT code", "energy_above_hull_meV_per_atom": 0, "magnetic_order": "none"}, "notes_on_the_results": {"notes": ["No self-trapped hole was found. From the likeliest starting structure it spread too far to count as localised in both functionals, even when the forces that it exerts on the atoms were artificially increased. So the trapping energy is given as 0. A large polaron, wider than the cell, isn't ruled out.", "The remaining notes are on the crystal's structure and ground state.", "One structure of this formula that might lie lower, SiC (a second form in space group R3m, with 98 atoms in its primitive cell), went uncalculated, so the energy above the hull may be too low."]}, "run_times": {"this_property": ["Our DFT code, r²SCAN single point (12 atoms, 128 k-points): 3 s on 4 vCPUs (AMD EPYC).", "Our DFT code, r²SCAN DFPT Γ-point phonons, permittivity and Born charges with their ground state (12 atoms, 128 k-points, 128-point k-mesh for the density and further k-points of its own for the field's response): 23 s on 16 vCPUs (AMD EPYC).", "pydefect, finite-size charge corrections, 4 runs: 5 to 6 s each on 4 vCPUs (AMD EPYC), summing to 23 s."]}}